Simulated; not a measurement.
{"material": "YIr₂ on AlSb(110)", "family": "metallic compounds on III–V and II–VI semiconductors", "design": {"semiconductor": "AlSb", "face": "(110)", "contact": "YIr2"}, "name": "YIr₂ on AlSb(110)", "semiconductor": "AlSb", "semiconductor_face": "(110)", "contact": "YIr2", "contact_structure": "relaxed from COD 2310885", "contact_space_group": "Fd-3m", "spin": "none, so any magnetic order is left out", "terminating_element": null, "segregated_element": null, "method": "Periodic cells of alternating semiconductor and contact, each with two interfaces and its own orientation of the contact, which takes the strain. The learned potential PET-MAD chose each cell's endings and arrangement. Our DFT code then relaxed all but the semiconductor's middle in r²SCAN (PAW, 480 eV). A barrier joins r²SCAN's Fermi level to the bulk's HSE06 band edges through the electrostatic potential in that middle, with spin–orbit coupling in the valence edge. It and the interface energy are means of the cell's two interfaces. The interface energy is against the bulk semiconductor and the strained contact, whose strain energy is the learned potential's, at the chemical potentials given, which are in the middle of any range that is left free, and against the pure element for any added atoms. That with no reservoir has each cell at the potentials that favour it least, of those that the two crystals allow. A relaxation has settled once its forces are under 0.12 eV/Å and the next step promises under 0.03 eV, or once they are under 0.35 eV/Å and two steps have gained under 0.03 eV.", "check_against_measurements": {"summary": "This method failed its comparison with measurements on such contacts. Against 47 published barriers of cleanly laid contacts on III–V crystals, nearly all pure metals and two on an antimony-covered face, it was 0.30 eV off (root mean square), and 0.19 eV too low on average. The difference between two contacts on one crystal was 0.22 eV off, which is worse than the 0.17 eV of predicting none, though the difference between two semiconductors under one metal did beat that. These compounds, the ordered alloys and interface energies are unchecked. So these values are this method's, and aren't known to be a real contact's.", "properties": {}}, "notes": ["every interface is clean and at 0 K; the search lets the outer 3 to 4 Å of each crystal mix, which for a reactive metal can take up most or all of the contact, as that may be only 11 Å thick", "the search is short and can miss the lowest arrangement, and the barriers have no image lowering or band bending", "the k-mesh is shifted to leave out the zone's centre, so states at a band's very edge aren't sampled; a negative barrier means that the Fermi level lies in the band, and its size is rough", "VASP supplied the band edges' small steps from the k-mesh to the true extrema, and the spin–orbit shift"], "caution": "Some of these results are doubtful; see the notes after them.", "electron_barrier_eV": 0.86, "hole_barrier_eV": 0.71, "hse06_band_gap_eV": 1.57, "interface_energy_J_per_m2": 0.64, "interface_energy_with_no_reservoir_J_per_m2": 1.1, "values_are": "means over the cells", "cells_without_a_result": 0, "barrier_standard_error_eV": 0.14, "barrier_standard_error_is": "from the 0.14 eV by which such a contact's cells usually scatter", "chemical_potentials_against_the_elements_eV": {"Al": -0.27, "Sb": -0.27, "Y": -1.33, "Ir": -0.66}, "cells": [{"contact_face": "(110)", "contact_strains_percent": [0.4, 0.4], "area_angstrom2": 81.0, "formula": "Al39Ir45Sb39Y26", "electron_barrier_eV": 0.86, "hole_barrier_eV": 0.71, "interface_energy_J_per_m2": 0.64, "rough_electron_barriers_at_the_semiconductors_upper_and_lower_faces_from_the_field_in_its_middle_eV": [0.76, 0.96], "k_mesh": [4, 4, 1], "largest_force_eV_per_angstrom": 0.084, "relaxation_settled": true, "thickest_mixed_layer_angstrom": 2.0, "contact_atoms": 71, "contact_atoms_over_3.6_angstrom_from_the_semiconductors": 44, "structure_from_the_learned_potential": {"lattice_angstrom": [[4.37, 6.18, 0.0], [-8.74, 6.18, 0.0], [0.77, -4.362, 43.673]], "species": ["Y", "Y", "Y", "Y", "Ir", "Ir", "Ir", "Ir", "Ir", "Ir", "Ir", "Ir", "Y", "Y", "Ir", "Ir", "Ir", "Ir", "Y", "Y", "Al", "Sb", "Al", "Sb", "Al", "Ir", "Sb", "Y", "Sb", "Al", "Al", "Sb", "Al", "Sb", "Sb", "Sb", "Al", "Al", "Sb", "Al", "Al", "Al", "Al", "Sb", "Sb", "Sb", "Al", "Al", "Al", "Sb", "Sb", "Sb", "Al", "Al", "Al", "Sb", "Sb", "Sb", "Al", "Al", "Al", "Sb", "Sb", "Sb", "Al", "Al", "Al", "Sb", "Sb", "Sb", "Al", "Al", "Al", "Sb", "Sb", "Sb", "Al", "Al", "Al", "Sb", "Sb", "Sb", "Al", "Sb", "Al", "Sb", "Sb", "Al", "Sb", "Al", "Al", "Sb", "Al", "Sb", "Y", "Al", "Al", "Sb", "Sb", "Sb", "Al", "Ir", "Ir", "Y", "Ir", "Ir", "Y", "Y", "Y", "Ir", "Ir", "Ir", "Ir", "Ir", "Ir", "Ir", "Ir", "Y", "Y", "Y", "Y", "Ir", "Ir", "Ir", "Ir", "Ir", "Ir", "Ir", "Ir", "Y", "Y", "Y", "Y", "Ir", "Ir", "Ir", "Ir", "Ir", "Ir", "Ir", "Ir", "Y", "Y", "Y", "Y", "Ir", "Ir", "Ir", "Ir"], "cartesian_positions_angstrom": [[-1.8, 5.151, -19.035], [-2.884, 8.242, -19.027], [1.455, 5.137, -19.026], [-6.166, 8.25, -19.015], [-0.205, 0.496, -18.958], [-2.357, 2.027, -18.951], [-6.734, 5.105, -18.944], [-4.564, 3.591, -18.927], [-0.161, 2.828, -17.709], [-4.555, 5.94, -17.647], [-4.592, 10.574, -17.612], [-0.111, 7.467, -17.505], [-7.26, 6.681, -16.466], [-2.898, 3.635, -16.46], [-0.2, 5.106, -16.372], [2.0, 3.512, -16.369], [-4.51, 8.239, -16.374], [-2.348, 6.631, -16.379], [2.432, 6.486, -16.277], [-1.91, 9.653, -16.265], [-4.388, 6.119, -15.046], [-0.204, 2.733, -14.884], [-0.431, 7.145, -14.834], [-4.41, 10.679, -14.588], [-5.987, 8.34, -14.337], [-6.448, 5.783, -13.699], [-4.557, 3.722, -13.636], [-1.664, 4.769, -13.188], [-2.439, 7.749, -12.189], [-8.506, 6.078, -12.118], [0.166, 6.847, -12.102], [-1.799, 1.717, -12.043], [-4.561, 6.01, -11.909], [-6.463, 7.876, -11.799], [0.005, 4.826, -10.049], [-4.297, 10.814, -9.852], [-2.224, 9.104, -9.857], [-2.066, 3.082, -9.775], [-4.376, 4.461, -9.761], [2.164, 3.296, -9.67], [-0.004, 6.188, -7.689], [-4.395, 6.132, -7.665], [-4.346, 12.349, -7.653], [-6.557, 7.738, -7.646], [2.221, 7.71, -7.621], [-2.213, 7.67, -7.624], [-2.185, 9.27, -5.463], [-6.555, 9.27, -5.463], [-2.185, 3.09, -5.463], [-4.37, 4.635, -5.463], [-4.37, 10.816, -5.463], [0.0, 4.635, -5.463], [-4.37, 6.18, -3.278], [-4.37, 12.361, -3.278], [0.0, 6.18, -3.278], [-2.185, 7.725, -3.278], [-6.555, 7.725, -3.278], [2.185, 7.725, -3.278], [-2.185, 9.27, -1.092], [-6.555, 9.27, -1.092], [-2.185, 3.09, -1.092], [-4.37, 4.635, -1.092], [-4.37, 10.816, -1.092], [0.0, 4.635, -1.092], [-4.37, 6.18, 1.092], [-8.74, 6.18, 1.092], [0.0, 6.18, 1.092], [-2.185, 7.725, 1.092], [-6.555, 7.725, 1.092], [2.185, 7.725, 1.092], [-2.185, 9.27, 3.278], [-6.555, 9.27, 3.278], [-2.185, 3.09, 3.278], [-4.37, 4.635, 3.278], [-4.37, 10.816, 3.278], [0.0, 4.635, 3.278], [-4.37, 6.18, 5.463], [-8.74, 6.18, 5.463], [0.0, 6.18, 5.463], [-2.185, 7.725, 5.463], [-6.555, 7.725, 5.463], [2.185, 7.725, 5.463], [-2.229, 9.485, 7.458], [-0.01, 4.51, 7.592], [-6.517, 9.22, 7.647], [-4.324, 4.632, 7.677], [-4.436, 10.933, 7.734], [-2.214, 2.975, 7.745], [-2.164, 7.847, 9.466], [-0.103, 6.195, 9.623], [-4.29, 6.302, 9.761], [-6.424, 7.874, 9.943], [-8.574, 6.294, 9.983], [2.106, 7.724, 10.163], [2.126, 4.62, 11.317], [-0.844, 5.435, 11.981], [-2.532, 8.327, 12.002], [-3.736, 5.555, 12.355], [-3.694, 10.929, 12.429], [0.194, 2.878, 12.672], [0.607, 7.67, 12.743], [-1.617, 6.978, 13.792], [0.641, 5.405, 13.986], [-6.36, 7.119, 13.995], [-5.952, 10.042, 14.054], [-3.795, 8.508, 14.142], [3.274, 6.801, 14.239], [-1.117, 9.978, 14.245], [-2.137, 3.882, 14.369], [0.593, 7.717, 15.312], [-3.737, 6.242, 15.393], [-3.824, 10.766, 15.425], [0.677, 3.131, 15.454], [-5.958, 5.439, 16.631], [-8.129, 6.957, 16.66], [-1.59, 2.291, 16.74], [-3.803, 3.858, 16.737], [-5.416, 8.495, 16.778], [-1.011, 5.449, 16.79], [-2.144, 8.469, 16.793], [2.22, 5.374, 16.814], [-3.766, 10.81, 18.026], [0.584, 7.703, 18.009], [0.588, 3.087, 18.065], [-3.768, 6.193, 18.014], [0.589, 5.401, 19.404], [-3.776, 8.502, 19.397], [-5.956, 10.042, 19.404], [-1.595, 6.948, 19.396], [-6.514, 6.942, 19.385], [-2.143, 3.856, 19.392], [-5.408, 3.877, 19.382], [-1.034, 0.783, 19.396], [0.609, 3.099, 20.759], [-3.78, 6.181, 20.714], [0.597, 7.732, 20.696], [-3.767, 10.831, 20.697], [-3.778, 3.862, 22.036], [-8.15, 6.954, 22.037], [-1.594, 2.315, 22.043], [-5.961, 5.406, 22.027], [2.223, 5.397, 22.053], [-2.145, 8.491, 22.05], [-5.404, 8.507, 22.041], [-1.041, 5.422, 22.038], [0.582, 7.712, 23.376], [-3.768, 10.824, 23.378], [-3.791, 6.154, 23.426], [0.576, 3.081, 23.448]]}, "structure_relaxed_in_r2scan": {"lattice_angstrom": [[4.37, 6.18, 0.0], [-8.74, 6.18, 0.0], [0.78, -4.36, 43.682]], "species": ["Y", "Y", "Y", "Y", "Ir", "Ir", "Ir", "Ir", "Ir", "Ir", "Ir", "Ir", "Y", "Y", "Ir", "Ir", "Ir", "Ir", "Y", "Y", "Al", "Sb", "Al", "Sb", "Al", "Ir", "Sb", "Y", "Sb", "Al", "Al", "Sb", "Al", "Sb", "Sb", "Sb", "Al", "Al", "Sb", "Al", "Al", "Al", "Al", "Sb", "Sb", "Sb", "Al", "Al", "Al", "Sb", "Sb", "Sb", "Al", "Al", "Al", "Sb", "Sb", "Sb", "Al", "Al", "Al", "Sb", "Sb", "Sb", "Al", "Al", "Al", "Sb", "Sb", "Sb", "Al", "Al", "Al", "Sb", "Sb", "Sb", "Al", "Al", "Al", "Sb", "Sb", "Sb", "Al", "Sb", "Al", "Sb", "Sb", "Al", "Sb", "Al", "Al", "Sb", "Al", "Sb", "Y", "Al", "Al", "Sb", "Sb", "Sb", "Al", "Ir", "Ir", "Y", "Ir", "Ir", "Y", "Y", "Y", "Ir", "Ir", "Ir", "Ir", "Ir", "Ir", "Ir", "Ir", "Y", "Y", "Y", "Y", "Ir", "Ir", "Ir", "Ir", "Ir", "Ir", "Ir", "Ir", "Y", "Y", "Y", "Y", "Ir", "Ir", "Ir", "Ir", "Ir", "Ir", "Ir", "Ir", "Y", "Y", "Y", "Y", "Ir", "Ir", "Ir", "Ir"], "cartesian_positions_angstrom": [[-1.8, 5.146, -19.021], [-2.911, 8.245, -19.021], [1.434, 5.132, -19.043], [-6.201, 8.248, -19.017], [-0.208, 0.488, -19.03], [-2.386, 2.038, -18.98], [-6.739, 5.109, -18.961], [-4.555, 3.609, -18.97], [-0.191, 2.747, -17.71], [-4.584, 5.939, -17.644], [-4.606, 10.585, -17.658], [-0.122, 7.512, -17.528], [-7.274, 6.673, -16.456], [-2.894, 3.678, -16.435], [-0.155, 5.12, -16.494], [1.997, 3.525, -16.405], [-4.513, 8.25, -16.402], [-2.361, 6.629, -16.358], [2.493, 6.551, -16.372], [-1.939, 9.633, -16.228], [-4.401, 6.142, -15.051], [-0.215, 2.805, -14.916], [-0.379, 7.051, -14.909], [-4.466, 10.791, -14.574], [-5.977, 8.398, -14.356], [-6.419, 5.787, -13.693], [-4.531, 3.681, -13.681], [-1.706, 4.722, -13.075], [-2.489, 7.693, -12.149], [-8.49, 6.093, -12.121], [0.177, 6.897, -12.248], [-1.786, 1.704, -11.944], [-4.594, 5.979, -11.911], [-6.465, 7.889, -11.831], [0.016, 4.845, -10.05], [-4.295, 10.819, -9.859], [-2.244, 9.092, -9.855], [-2.045, 3.105, -9.728], [-4.391, 4.45, -9.755], [2.162, 3.283, -9.667], [0.001, 6.19, -7.696], [-4.394, 6.128, -7.666], [-4.347, 12.349, -7.657], [-6.552, 7.736, -7.637], [2.218, 7.709, -7.596], [-2.216, 7.667, -7.615], [-2.185, 9.27, -5.463], [-6.555, 9.27, -5.463], [-2.185, 3.09, -5.463], [-4.37, 4.635, -5.463], [-4.37, 10.816, -5.463], [0.0, 4.635, -5.463], [-4.37, 6.18, -3.278], [-4.37, 12.361, -3.278], [0.0, 6.18, -3.278], [-2.185, 7.725, -3.278], [-6.555, 7.725, -3.278], [2.185, 7.725, -3.278], [-2.185, 9.27, -1.092], [-6.555, 9.27, -1.092], [-2.185, 3.09, -1.092], [-4.37, 4.635, -1.092], [-4.37, 10.816, -1.092], [0.0, 4.635, -1.092], [-4.37, 6.18, 1.092], [-8.74, 6.18, 1.092], [0.0, 6.18, 1.092], [-2.185, 7.725, 1.092], [-6.555, 7.725, 1.092], [2.185, 7.725, 1.092], [-2.185, 9.27, 3.278], [-6.555, 9.27, 3.278], [-2.185, 3.09, 3.278], [-4.37, 4.635, 3.278], [-4.37, 10.816, 3.278], [0.0, 4.635, 3.278], [-4.37, 6.18, 5.463], [-8.74, 6.18, 5.463], [0.0, 6.18, 5.463], [-2.185, 7.725, 5.463], [-6.555, 7.725, 5.463], [2.185, 7.725, 5.463], [-2.206, 9.459, 7.473], [-0.016, 4.513, 7.571], [-6.514, 9.238, 7.646], [-4.312, 4.631, 7.67], [-4.405, 10.923, 7.711], [-2.204, 2.954, 7.755], [-2.145, 7.821, 9.484], [-0.081, 6.148, 9.642], [-4.292, 6.313, 9.751], [-6.421, 7.898, 9.942], [-8.571, 6.308, 9.94], [2.11, 7.695, 10.142], [2.132, 4.631, 11.409], [-0.85, 5.437, 12.018], [-2.447, 8.411, 12.014], [-3.764, 5.544, 12.331], [-3.636, 10.974, 12.394], [0.147, 2.892, 12.665], [0.55, 7.698, 12.849], [-1.679, 6.974, 13.794], [0.668, 5.422, 14.01], [-6.35, 7.144, 13.956], [-5.964, 10.066, 14.139], [-3.803, 8.523, 14.156], [3.281, 6.825, 14.244], [-1.114, 10.018, 14.253], [-2.15, 3.9, 14.374], [0.568, 7.723, 15.384], [-3.754, 6.259, 15.439], [-3.834, 10.794, 15.453], [0.663, 3.133, 15.479], [-5.969, 5.427, 16.693], [-8.135, 6.967, 16.703], [-1.6, 2.286, 16.734], [-3.804, 3.87, 16.75], [-5.428, 8.482, 16.798], [-1.006, 5.47, 16.779], [-2.156, 8.483, 16.796], [2.219, 5.388, 16.839], [-3.786, 10.812, 18.046], [0.576, 7.721, 18.074], [0.586, 3.099, 18.095], [-3.774, 6.21, 18.048], [0.575, 5.402, 19.414], [-3.782, 8.509, 19.403], [-5.964, 10.037, 19.418], [-1.605, 6.947, 19.412], [-6.532, 6.938, 19.393], [-2.16, 3.859, 19.379], [-5.41, 3.891, 19.388], [-1.039, 0.806, 19.408], [0.599, 3.11, 20.78], [-3.798, 6.188, 20.728], [0.588, 7.744, 20.718], [-3.772, 10.856, 20.696], [-3.789, 3.86, 22.031], [-8.155, 6.96, 22.042], [-1.603, 2.314, 22.048], [-5.97, 5.404, 22.049], [2.217, 5.409, 22.056], [-2.155, 8.492, 22.046], [-5.408, 8.517, 22.037], [-1.053, 5.422, 22.043], [0.596, 7.737, 23.403], [-3.784, 10.838, 23.375], [-3.783, 6.136, 23.41], [0.551, 3.092, 23.452]]}}], "notes_on_the_results": {"notes": ["in its cell the two crystals have mixed, so the interface isn't abrupt: the barrier there is that of the mixed layer found, and not of the contact's own crystal and face, and the interface energy includes the heat of that reaction, as far as this thin cell and short search let it go", "the search could add or remove atoms at the chemical potentials given, as if from a reservoir, and the interface energy includes what that gained; had the two crystals been their only source, with pure elements left over, the same cells would give 1.10 J/m², or less if those elements reacted in turn"]}, "run_times": ["structure search with the learned potential PET-MAD (149 atoms): 832 s on 16 vCPUs (AMD EPYC).", "r²SCAN relaxation in our DFT code (149 atoms): 274 s on 16 vCPUs (AMD EPYC).", "r²SCAN single point in our DFT code (149 atoms): 461 s on 60 vCPUs (AMD EPYC)."]}